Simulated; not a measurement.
{"formula": "K2AgNpCl8", "space_group": "P2/m", "property": "effective masses", "method": {"name": "r²SCAN+rVV10 without spin–orbit coupling or phonons, as the bare bands' conductivity masses, averaged over each edge's carriers at 300 K", "program": "The DFT code and BoltzTraP2 26.3.1"}, "notes": ["A carrier's mass is the harmonic mean over directions.", "The distance to the next band is the least at one k-point, among the states within 0.1 eV of the edge.", "A density-of-states mass is that of one band with both spins which would hold as many carriers.", "The moments are held in their order, which a real crystal may have lost at 300 K. Another order, even of nearly the same energy, can halve or double a heavy mass.", "Values are capped at 50 mₑ. A heavier mass is only rough, and the interpolation's noise can make it far too light.", "In reality an actinide's 5f bands are much changed by spin–orbit coupling and by correlation, which are left out, so the figures for any edge that is made of them are only a rough guide.", "Coordinates of k are in the reciprocal axes of the conventional cell.", "The remaining notes are on the crystal's structure and ground state.", "A partly filled 5f shell has several states in r²SCAN, and a calculation can end in one that is up to 0.1 eV per atom above the lowest, with another gap and another ranking of the magnetic orders.", "The ground state's moments on neptunium are the spins alone, without the orbital moments that spin–orbit coupling brings. The real moments on neptunium, and their order, may be quite different, or they may vanish.", "r²SCAN puts the filled 5f levels of neptunium too high and the empty ones too low, so the real gap may be much wider than r²SCAN's, as it was by 1.5 to 2 eV in our tests of three dioxides.", "The ground state's two gaps alone don't show whether spin–orbit coupling has inverted the bands.", "With spin–orbit coupling a gap in r²SCAN+rVV10 is usually too narrow, unless the bands are inverted, so it needn't be nearer the real one than the gap without.", "r²SCAN+rVV10 can choose the wrong magnetic order, or give one to a crystal that really has none."], "caution": "Some of these results are doubtful; see the notes after them.", "structure": {"cell": {"a": 6.53, "b": 8.268, "c": 6.681, "beta": 93.55}, "sites": [["K", "2i", 0, 0.2375, 0], ["Ag", "1g", 0.5, 0, 0.5], ["Np", "1h", 0.5, 0.5, 0.5], ["Cl", "2m", 0.3074, 0, 0.1878], ["Cl", "2n", 0.2906, 0.5, 0.1594], ["Cl", "4o", 0.266, 0.2672, 0.6241]], "relaxed_in": "r²SCAN+rVV10", "starting_structure": "a calculated one from the Alexandria database"}, "values": {"electron_mass_mₑ": 1.8, "electron_masses_by_direction_mₑ": {"along b": 0.62, "at 20° from the normal to the bc plane": 17, "at 20° from c": "over 50"}, "electron_density_of_states_mass_mₑ": 2.9, "effective_density_of_conduction_states_at_300_K_per_cm3": 1.3e+20, "conduction_bottom_at": "Γ", "distance_to_the_next_conduction_band_of_its_spin_eV": 1.31, "distance_to_the_conduction_bottom_of_the_other_spin_eV": 1.9, "hole_mass_mₑ": 9.8, "hole_masses_by_direction_mₑ": {"along b": 5.2, "at 19° from a": 15, "at 19° from the normal to the ab plane": 22}, "hole_density_of_states_mass_mₑ": 5.7, "effective_density_of_valence_states_at_300_K_per_cm3": 3.4e+20, "valence_top_at": "zone-boundary point k = (0.5, 0.5, 0)", "distance_to_the_next_valence_band_of_its_spin_eV": 0.0, "distance_to_the_valence_top_of_the_other_spin_eV": 0.1}, "ground_state": {"method": "r²SCAN+rVV10", "program": "dft", "energy_above_hull_meV_per_atom": 79, "magnetic_order": "ferrimagnetic", "kind_of_order_is_decided_in_this_method": false}, "notes_on_the_results": {"notes": ["Electrons, whose edge lies at Γ: 0.62 mₑ along b, 16.9 at 20° from the normal to the bc plane and 66 at 20° from c, with a harmonic mean of 1.79. Their density-of-states mass, that of one band with both spins which would hold as many carriers as all their valleys do, is 2.95 mₑ. At the edge's own wavevector, the next band of its spin lies 1.48 eV higher. Among the states within 0.1 eV of the edge, that vertical distance falls to about 1.31 eV. The other spin's edge lies about 1.90 eV higher.", "HSE06 puts the valence top at zone-boundary point k = (0.5, 0.5, −0.5), so the holes' masses may differ from these.", "The gap of these bands, 0.28 eV, is well under HSE06's, 1.36, so their edges may be other states than the real ones, or have other shapes.", "The remaining notes are on the crystal's structure and ground state.", "The crystal's relaxation moved far from the starting structure.", "The magnetic order is undecided, since the lowest states are too close to rank with confidence."], "on_the_method": {"known_error": "We have no test on magnets or on bands as narrow as its holes', whose masses depend strongly on the functional, and whose real carriers often hop as small polarons."}}, "run_times": {"this_property": ["r²SCAN+rVV10 single point with band energies, 6 runs (12 atoms, 96 k-points, spin-polarised): from 94 s (bands at 52 k-points) to 2.8 min (bands at 285 k-points) on 16 vCPUs (Intel Xeon), summing to 12 min.", "BoltzTraP2, band interpolation and Boltzmann transport (12 atoms, 8 bands, 550 irreducible k-points): 5 s on 4 vCPUs (AMD EPYC).", "Together these used 3.2 vCPU-hours."]}}